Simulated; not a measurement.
{"formula": "In3GaAs4", "space_group": "P-43m", "property": "barrier to an ion's migration", "of": {"ion": "In", "charge": 3, "mechanism": "interstitial", "path": "the easiest"}, "method": {"name": "HSE06 in a supercell, on paths from nudged elastic bands in the learned potential PET-MAD", "program": "The DFT code, with UPET 0.3.1 and ASE 3.30 for the paths", "known_error": "In our tests on 21 barriers of charged defects in insulators, nearly all of them vacancies, HSE06 missed the measured one by 0.16 eV on average and was too low in 17, where r²SCAN missed by 0.13 eV; none of those had a charge of over 2, for which supercells err more."}, "notes": ["Those differ slightly, which adds to the error of any difference between the runs, and can by itself fail a check."], "caution": "Some of these results are doubtful; see the notes after them.", "values": {"barrier_eV": null}, "structure": {"cell": {"a": 5.973}, "sites": [["In", "3c", 0, 0.5, 0.5], ["Ga", "1a", 0, 0, 0], ["As", "4e", 0.2395, 0.2395, 0.2395]], "relaxed_in": "r²SCAN+rVV10", "starting_structure": "an ordered model of a disordered alloy, made by putting other elements into a structure from the Materials Project or the Crystallography Open Database and relaxing it with the learned potential PET-OMat"}, "ground_state": {"method": "r²SCAN+rVV10", "program": "dft", "energy_above_hull_meV_per_atom": 15, "magnetic_order": "none"}, "notes_on_the_results": {"notes": ["No barrier is given, since with the charge of In as a simple ion, the supercell of one of the interstitial's forms has an empty level that doesn't lie clearly above the crystal's valence band, so the interstitial may not keep that charge in HSE06.", "The search ran in the learned potential PET-MAD, in a supercell of 64 atoms that repeats every 11.9 Å, with the crystal's lattice held. The interstitial is made by adding In³⁺, against a uniform background charge. A real interstitial may take a lower charge than that. The lattice is r²SCAN+rVV10's, and HSE06's own could give another barrier. Nothing is added to HSE06 for the dispersion forces that the ground state's method has.", "r²SCAN+rVV10 by the DFT code ran first, and put the saddle that seems to limit the path at 0.73 eV, with no correction for the cell's size. That isn't HSE06's value.", "As the potential relaxes it in this supercell, without DFT, the interstitial can rest in several forms. Form A is at (0.50, 0.50, 0.50), with 4 As at 2.78 Å and 6 In at 3.12 Å. Form B, which is 0.09 eV higher, is at (0.00, 0.00, 0.50), with 4 As at 2.66 Å, 2 Ga at 3.12 Å and 4 In at 3.15 Å. Form C, which is 0.22 eV higher, is at (0.25, 0.25, 0.75), with 1 Ga at 2.77 Å, 3 In at 2.85 Å and 6 As at 2.97 to 3.10 Å. In HSE06, form B is the lowest, and form A is 0.22 eV higher.", "Energies are counted from the interstitial's lowest form, and the potential's values, in the same supercell, are in brackets. Those, and the lengths of the hops, come from structures that the potential relaxed and DFT didn't. The interstitial's hop calculated in HSE06 is one from form B to form C, of 2.56 Å along ⟨111⟩, with its saddle at 0.80 eV (0.98).", "The potential's own energies, on structures that it relaxed and DFT didn't, give 0.98 eV in this supercell. Taken as they stand, DFT's give a path in all three directions at 0.80 eV. That figure fails a check, so it may be far off, and doesn't count as a value.", "In the supercell the potential has 0.98 eV for the saddle that limits its own easiest path, and on the same structures, with no atom moved, a second potential, PET-OMat, has 1.14 eV.", "The remaining notes are on the crystal's structure and ground state.", "In r²SCAN+rVV10, a gap as narrow as this crystal's is often half the real one, or less."]}, "run_times": {"this_property": ["HSE06 single point (8 atoms, 54 k-points): 14 s on 16 vCPUs (AMD EPYC).", "HSE06 single point, 4 runs (65 atoms, 4 k-points, charged cell): 71 to 85 s each on 32 vCPUs (AMD EPYC), summing to 5.1 min.", "r²SCAN+rVV10 single point, 6 runs: from 7 s (8 atoms, 54 k-points) to 4.4 min (65 atoms, 4 k-points, charged cell) on 4 vCPUs, summing to 7.6 min.", "r²SCAN+rVV10 single point, 3 runs (65 atoms, 4 k-points, charged cell): 16 to 23 s each on 16 vCPUs (AMD EPYC), summing to 58 s.", "The learned potential PET-MAD, relaxations and nudged elastic bands for an interstitial's hops (65 atoms, at least 4 paths, minima and saddles relaxed again with 257 atoms): 3.0 min on 16 vCPUs (AMD EPYC).", "The learned potential PET-MAD, finite-difference Hessian to precondition DFT's steps, 3 runs (65 atoms): 57 to 58 s each on 4 vCPUs (AMD EPYC), summing to 2.9 min.", "HSE06 single point (65 atoms, 4 k-points, charged cell): 12 min on 32 vCPUs (AMD EPYC).", "Together these used 11 vCPU-hours."]}}